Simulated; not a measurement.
{"step": "CHCHCHCHC* → CCHCHCHC* + H*", "face": "Mo₅Si₃(110)", "about": "Part of a network of reactions for the thermal atomic layer deposition of Mo5Si3 on itself. The slab was cut from the crystal at rev-vdW-DF2's lattice (a = 9.661, c = 4.905 Å), and is 6.8 Å thick, with its lowest 39% of atoms held and Si outermost. In rev-vdW-DF2 it had the lowest surface energy of 18 endings of 3 low-index faces that aren't polar, each in its smallest cell, at chemical potentials midway between those of the film's equilibria with its two neighbouring solids. In rev-vdW-DF2's tests of this slab with Cl, CO and an adatom, a finer k-mesh than the energies' moved an energy of adsorption by up to 0.01 eV (0.7%), a wider cell (where the site was the same) by 0.010 eV (0.5%), and more held layers by 0.11 eV (5.8%), where the percentages are of those energies' mean size.", "method": "Plane-wave PAW DFT in our DFT code. rev-vdW-DF2 made the structures and vibrations, from starts that learned potentials proposed, and r²SCAN+rVV10, optB88-vdW and RPBE are single points on those structures. optB88-vdW is close kin to rev-vdW-DF2, so their agreement shows little, and RPBE has no dispersion, so it binds large fragments too weakly. A star marks what is adsorbed. Each fragment is alone in its cell on a clean face, where a film that grows is crowded and rough. Energies are electronic, with no zero-point energy unless they say so. The slab is Mo30Si24, with its lowest 21 atoms held, in a cell of 1.01 nm² by 25 Å, with a dipole correction. Its k-mesh is 2×2 shifted for structures and 3×3 for energies, which are extrapolated from a Gaussian smearing of 0.2 eV. Each energy had a search for lower electronic states. rev-vdW-DF2's also tested for a magnet, and the other methods have spin only where it found one. Wavenumbers are with the slab held still, so by the reduced mass the stretch of a bond to one of its atoms is too low, by up to about half where that atom is much the lighter. Reactants and products are each at their lowest found, and apart, from runs that aren't among those timed here. Atoms count as bonded within 1.22 times the sum of their covalent radii plus 0.1 Å, and hollows of different stacking aren't told apart.", "search": "The learned potential PET-MAD began 18 scans and 40 guesses with the bonds half made, and refined the lowest, which it also tried at 24 other places. Another learned potential climbed from 32 copies of the lowest tops. DFT tried 3 of the lowest paths, and a lower one may exist. Moves between sites and conformers are taken to be faster than the step. One calculator jumped between all these structures, which is the likely cause of any warning on its trajectory's energy.", "known_errors": ["Against 15 barriers of small molecules on Ru, Rh, Ir and NiAl, derived from measurements (three are those of functionals that match molecular beams, one of them RPBE), the mean absolute error was 0.41 eV (46% of the mean size) in rev-vdW-DF2, 0.50 (55%) in r²SCAN+rVV10, 0.35 (39%) in optB88-vdW and 0.16 (18%) in RPBE. On average rev-vdW-DF2 put the 7 from the gas 0.56 eV (77%) too low, the 5 splittings on the surface 0.29 eV (31%) too low and the 3 recombinations 0.28 eV (22%) too high. In rev-vdW-DF2, 29 differences between them of over 0.2 eV (0.87 on average) were 58% off, and 86% had the right sign. So rev-vdW-DF2 missed our pass mark (0.2 eV and 25%, with differences under 50% off and 85% right in sign). RPBE met it. Trends between faces are barely tested. No measured case had a halogen, a precursor or a large ligand, or was on Mo or a silicide.", "A random 162 steps were searched again on PET-MAD alone, about three times as hard and from another seed. In rev-vdW-DF2 its top was over 0.1 eV lower (about 14% of a typical barrier) in 24, and that much higher in 11. Only 10 of the lower ones were converged saddles that lead to the products, and those were at most 0.5 eV lower.", "As a test of the program alone, VASP made r²SCAN+rVV10 single points on the same structures for 1099 steps of smaller fragments without spin. Its barriers differed from our DFT code's by a mean 0.004 eV (0.6% of their mean size), and by at most 0.03."], "outcome": "The top is a saddle that was converged on DFT's forces, with a negative curvature along its mode. DFT relaxations from its two sides gave the structures before and after it. Those could stop at 0.05 eV/Å, so either may be a shelf and no true minimum.", "top_above_the_reactants_eV": {"rev-vdW-DF2": 0.7, "r²SCAN+rVV10": 0.73, "optB88-vdW": 0.69, "RPBE": 0.51, "range": "0.22 eV, 33% of their mean size (0.04 eV without RPBE)"}, "reaction_energy_eV": {"rev-vdW-DF2": -0.33, "r²SCAN+rVV10": -0.46, "optB88-vdW": -0.25, "RPBE": -0.17, "range": "0.29 eV, 96% of their mean size (0.21 eV without RPBE)", "signs": "agree"}, "rates": {"about": "By transition-state theory, at kT/h over the highest in free energy of the top and the two sides, with no tunnelling, diffusion or count of equivalent paths. Where two fragments meet, a constant is per site, and is to be multiplied by both coverages. The adsorbate's atoms vibrate harmonically on a rigid slab, with imaginary modes and those under 50 cm⁻¹ raised to that, which understates the entropy of what is loosely bound.", "°C": [200, 300, 400], "forward": {"rev-vdW-DF2_zero_point_change_to_the_top_eV": -0.14, "rev-vdW-DF2_prefactor_over_the_top_at_300_°C_per_s": "4.1e+13", "log10_rate_constant_per_s": {"rev-vdW-DF2": [7.5, 8.7, 9.5], "r²SCAN+rVV10": [7.3, 8.4, 9.3], "optB88-vdW": [7.6, 8.7, 9.5], "RPBE": [9.5, 10.3, 10.9], "range": [2.2, 1.9, 1.6], "range_without_RPBE": [0.3, 0.3, 0.2]}}, "backward": {"rev-vdW-DF2_zero_point_change_to_the_top_eV": -0.05, "rev-vdW-DF2_prefactor_over_the_top_at_300_°C_per_s": "8.6e+13", "log10_rate_constant_per_s": {"rev-vdW-DF2": [3.4, 5.3, 6.7], "r²SCAN+rVV10": [1.7, 3.9, 5.5], "optB88-vdW": [4.3, 6.1, 7.3], "RPBE": [7.1, 8.4, 9.3], "range": [5.4, 4.5, 3.8], "range_without_RPBE": [2.6, 2.2, 1.8]}}}, "in_rev-vdW-DF2": {"apart": {"CHCHCHCHC*": "C to 2 Mo and 1 Si; C to 1 Mo; C to 1 Si (×2)", "CCHCHCHC*": "C to 1 Mo and 2 Si (×2); C to 1 Mo (×2); C to 2 Mo", "H*": "H to 2 Mo"}, "along_the_path": {"before": {"eV_against_the_top_on_the_structures_mesh": -0.27, "parting_C8–H9_Å": 1.19, "bonded": "C to 1 Mo and 2 Si; C to 2 Mo; H to 1 Mo"}, "top": {"eV_against_the_top_on_the_structures_mesh": 0.0, "parting_C8–H9_Å": 1.66, "bonded": "C to 1 Mo and 2 Si; C to 2 Mo; H to 1 Mo"}, "after": {"eV_against_the_top_on_the_structures_mesh": -0.17, "parting_C8–H9_Å": 2.28, "bonded": "C to 1 Mo and 2 Si; C to 2 Mo; H to 1 Mo and 1 Si"}}, "at_the_top": {"bonds_to_the_slab_Å": {"C1–Si(s)": [1.88, 1.89], "C1–Mo(s)": [2.25], "C8–Mo(s)": [2.06, 2.12], "H9–Mo(s)": [1.75]}, "own_bonds_Å": {"C1–C2": 1.43, "C2–H3": 1.09, "C2–C4": 1.37, "C4–H5": 1.09, "C4–C6": 1.42, "C6–H7": 1.1, "C6–C8": 1.38}, "bader_charge_e": -2.21, "bader_charges_e": {"C1": -1.56, "C2": 0.01, "H3": 0.03, "C4": -0.01, "H5": 0.03, "C6": -0.01, "H7": 0.02, "C8": -0.59, "H9": -0.14}, "work_function_eV": {"clean": 4.92, "with_it": 4.41}, "d_band_centre_of_the_bonded_atoms_when_clean_eV": -0.32, "largest_move_of_a_slab_atom_Å": 0.3, "wavenumbers_cm-1": "828i 60 167 202 334 345 398 428 463 574 597 646 722 840 843 942 1026 1144 1209 1262 1357 1435 1524 1756 3002 3033 3074", "structure_Å": "C1 0.00 0.00 1.06; C2 0.19 0.21 2.46; H3 -0.34 -0.44 3.16; C4 1.01 1.19 2.98; H5 1.10 1.28 4.06; C6 1.75 2.10 2.18; H7 2.37 2.84 2.72; C8 1.76 2.10 0.80; H9 2.28 3.67 0.69; Mo(s) 0.90 1.02 -0.72; Si(s) 0.30 -1.52 0.00; Si(s) -1.55 0.20 0.01; Mo(s) 2.73 2.99 -0.86"}}, "run_times": ["a search for a fragment's poses with the learned potential PET-MAD (63 atoms): 796 s on 16 vCPUs (Intel Xeon).", "a search for a step's saddles with the learned potential PET-MAD (63 atoms): 1,114 s on 16 vCPUs (AMD EPYC).", "rev-vdW-DF2 search for a saddle and its ends in our DFT code, with the learned potential PET-MAD choosing the steps, 2 runs (63 atoms): 241 to 517 s each on 16 vCPUs (Intel Xeon).", "rev-vdW-DF2 relaxation of a slab in our DFT code (54 atoms): 20 s on 16 vCPUs (AMD EPYC).", "rev-vdW-DF2 single point on a slab in our DFT code, with a search for lower electronic states, 3 runs (54 to 63 atoms): 17 to 322 s each on 16 vCPUs (AMD EPYC, Intel Xeon).", "r²SCAN+rVV10 single point on a slab in our DFT code, with a search for lower electronic states, 2 runs (54 to 63 atoms): 51 to 128 s each on 16 vCPUs (AMD EPYC).", "optB88-vdW single point on a slab in our DFT code, with a search for lower electronic states, 2 runs (54 to 63 atoms): 29 to 41 s each on 16 vCPUs (AMD EPYC, Intel Xeon).", "RPBE single point on a slab in our DFT code, with a search for lower electronic states, 2 runs (54 to 63 atoms): 27 to 41 s each on 16 vCPUs (AMD EPYC, Intel Xeon).", "searches for saddles and their ends with a learned potential, and not DFT (63 atoms): 22 s on one shared H100.", "rev-vdW-DF2 force constants of an adsorbate by finite differences in our DFT code, 2 runs (63 atoms): 214 to 289 s each on 16 vCPUs (AMD EPYC)."]}